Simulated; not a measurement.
{"formula": "KFe2I8", "space_group": "C2/m", "property": "magnetic ground state among collinear orders", "method": {"name": "r²SCAN+U+rVV10 (U = 2.5 eV on Fe)", "program": "dft", "known_error": "On oxides and halides with a U in our tests, it told rightly whether a magnet has a net moment or is an antiferromagnet in 158 of 184, missed measured ordered moments by 0.3 μB on average, and gave an order to 10 of 11 that really have none. Its competing phases and elements may have used any of our builds. Put on one zero, their energies agreed within 0.13 meV per atom in nine of ten, but about one magnetic run in fifty ended in another state."}, "notes": ["The moments are spins alone, and a site's is that within a sphere whose radius is about 0.4 of its atom's shortest bond.", "A label such as I1 counts that element's sites, in the structure's order.", "The values with spin–orbit coupling rest on a further run, with no atom moved and the spins started along c. All the others leave it out.", "In our tests on five chlorides and bromides, the gap in r²SCAN with a U was up to 1.5 eV too narrow.", "With spin–orbit coupling a gap in r²SCAN+U+rVV10 is usually too narrow, so it needn't be nearer the real one than the gap without."], "caution": "Some of these results are doubtful; see the notes after them.", "values": {"magnetic_order": "antiferromagnetic", "kind_of_order_is_decided_in_this_method": true, "net_moment_μB_per_formula_unit": 0.0, "site_moments_μB": {"Fe": [3.77, -3.77], "I1": [0.07, -0.07], "I2": [0.08, -0.08], "I3": [0.12, -0.12]}, "with_spin_orbit": {"sizes_of_spin_moments_μB": {"Fe": 3.75}}, "without_it_on_the_same_k_points": {"sizes_of_spin_moments_μB": {"Fe": 3.77}}, "list_of_orders": [{"order": "the ground state's order (spins opposed in all of the Fe–Fe pairs at 5.91 Å, all at 6.30 Å and all at 6.71 Å)", "energy_meV_per_magnetic_atom": -11.2}, {"order": "spins opposed in none of the Fe–Fe pairs at 5.91 Å, all at 6.30 Å and none at 6.71 Å", "energy_meV_per_magnetic_atom": -9.6}, {"order": "spins opposed in none of the Fe–Fe pairs at 5.91 Å, half at 6.30 Å and all at 6.71 Å", "energy_meV_per_magnetic_atom": -8.1}, {"order": "spins opposed in all of the Fe–Fe pairs at 5.91 Å, half at 6.30 Å and none at 6.71 Å", "energy_meV_per_magnetic_atom": -6.8}, {"order": "parallel spins", "energy_meV_per_magnetic_atom": 0}]}, "structure": {"cell": {"a": 12.85, "b": 11.852, "c": 6.71, "beta": 100.15}, "sites": [["K", "2a", 0, 0, 0], ["Fe", "4i", 0.2312, 0, 0.6409], ["I", "4i", 0.2562, 0, 0.2742], ["I", "4i", 0.4342, 0, 0.7793], ["I", "8j", 0.1409, 0.179, 0.7291]], "relaxed_in": "r²SCAN+U+rVV10 (U = 2.5 eV on Fe)", "starting_structure": "a calculated one from the Alexandria database"}, "ground_state": {"method": "r²SCAN+U+rVV10", "program": "dft", "energy_above_hull_meV_per_atom": 142}, "notes_on_the_results": {"notes": ["By their coarse meshes of k-points, the list's energies can be several meV off.", "Spins are opposed in all of the Fe–Fe pairs at 5.91 Å and in all at 6.27 Å. The spins form (001) layers 1.9 to 4.7 Å apart, two up and two down.", "This is the lowest state found from 18 collinear starts. The list's distances and energies, per Fe, are from rougher runs with fewer k-points, on the structure relaxed from parallel spins. With the two compared states relaxed and with the full k-points, this state lies 11.9 meV per Fe below parallel spins. The list leaves out further states, from −6.3 up.", "The ground state's band edges weren't searched for again with spin–orbit coupling, so its gap with that may be too wide."]}}